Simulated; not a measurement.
{"formula": "TiTa5Ru6", "space_group": "Immm", "property": "orbital make-up of the electronic states", "method": {"name": "r²SCAN, with Löwdin's projections of the states", "program": "our DFT code", "known_error": "In our tests on 61 crystals, our DFT code and VASP agreed within 0.05 eV on a centre and 1 point on a share nine times in ten, but another choice of orbitals often changes a share by 10 to 60% of itself, and typically moves a centre by 0.1 eV, or by 0.3 for an early metal's d and 0.7 for a metal's p."}, "notes": ["Our DFT code projects the states on free atoms' orbitals, made orthogonal by Löwdin's method, and our own script averages over energy, so counts and shares are approximate.", "A shell's centre is the mean energy of the middle 80% of its filled states, over all its element's atoms, and its marks are the means around their 10% and 90% points. Its count includes its share of the bonds, so a formally empty shell has one too.", "Energies are from the Fermi level, and states are counted down to −12 eV, or −17 for Ti 3d and Ta 5d. A shell may have gaps between its marks, so its centre is a mean and needn't be a level. Weight in a distant band can pull a mark far out, and the centre too.", "Densities of states are of both spins, and are converged to about 5%, except beside narrow peaks and in dips. Those at the Fermi level are averaged over about 0.1 eV, so beside a steep edge they take in its tail.", "The rest of the states lies in shells that aren't named, such as most elements' outer s, or in no orbital, as between the atoms. Most metals' empty p shells aren't projected on, so their neighbours' counts and shares take in part of that weight.", "These states are calculated without spin–orbit coupling, which would split Ta 5d."], "structure": {"cell": {"a": 4.322, "b": 6.719, "c": 12.794}, "sites": [["Ti", "2a", 0, 0, 0], ["Ta", "2d", 0.5, 0, 0.5], ["Ta", "4i", 0, 0, 0.3514], ["Ta", "4j", 0.5, 0, 0.1764], ["Ru", "4h", 0, 0.28, 0.5], ["Ru", "8l", 0, 0.232, 0.1671]], "relaxed_in": "r²SCAN", "starting_structure": "a calculated one from the Alexandria database"}, "values": {"filled_shells": {"Ti 3d": {"electrons_per_atom": 2.7, "centre_eV": -2.87, "lower_mark_eV": -4.9, "upper_mark_eV": -1.0}, "Ta 5d": {"electrons_per_atom": 3.8, "centre_eV": -3.12, "lower_mark_eV": -5.2, "upper_mark_eV": -0.6}, "Ru 4d": {"electrons_per_atom": 7.3, "centre_eV": -3.14, "lower_mark_eV": -5.0, "upper_mark_eV": -1.3}}, "states_at_the_fermi_level_per_eV_per_atom": 0.77, "mean_states_per_eV_per_atom_in_ranges_from_the_fermi_level": {"−1.5 to 0 eV": 0.61, "−0.3 to 0 eV": 0.71, "0 to 0.3 eV": 0.66, "0 to 1.5 eV": 0.92}, "shares_at_the_fermi_level_percent": {"Ta 5d": 44, "Ru 4d": 39, "Ti 3d": 5, "the rest": 12}, "states_at_the_fermi_level_per_eV_per_atom_of_its_element": {"Ti 3d": 0.43, "Ta 5d": 0.8, "Ru 4d": 0.6}}, "ground_state": {"method": "r²SCAN", "program": "our DFT code", "energy_above_hull_meV_per_atom": 34, "magnetic_order": "none"}, "notes_on_the_results": {"notes": ["Within 1.5 eV of the Fermi level the density of states, per eV and atom and averaged over about 0.1 eV, is highest (1.64) at +1.35 eV. Within 1.5 eV of the Fermi level it is lowest (0.40) at −0.70 eV."]}, "run_times": {"this_property": ["Our DFT code, r²SCAN single point with density of states (12 atoms, 9×9×9 k-mesh, 16×16×16 k-mesh for the density of states): 76 s on 16 vCPUs (Intel Xeon)."]}}